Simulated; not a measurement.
{"material": "Hf0.5Zr0.5O2 with Sr on 3.12% of the cation sites and compensating vacancies on 1.56% of the O sites, as a (111) film at -3% biaxial strain", "series": ["Hf0.5Zr0.5O2 with 1 Sr on cation sites and 1 anion vacancy, in a cell of 32 formula units, as a (111) film: the strain changes", "Fluorite oxides with 1 Sr on cation sites and 1 anion vacancy, in a cell of 32 formula units, as a (111) film at -3% strain: the host changes", "Hf0.5Zr0.5O2 with 1 X on cation sites and 1 anion vacancy, in a cell of 32 formula units, as a (111) film at -3% strain: the element X changes"], "method": "Plane-wave PAW DFT in our DFT code, with static nuclei, in a neutral periodic cell of 32 formula units, Zr16Hf15SrO63. Structures were searched with the learned potential PET-MAD, which also proposed the steps, and relaxed on r²SCAN+rVV10's forces at the k-point (¼, ¼, ¼). Values in r²SCAN, PBEsol and LDA are each relaxed again in that functional, on its own lattice, and HSE06's are single points on the r²SCAN+rVV10 structures. Energies, gaps and charges are taken on four k-points that include Γ, after a search for lower electronic states, which also tries spin in the main method, and in the others if the gap is narrow. A gap is between the last filled and the first empty level there, a defect's included. The smooth cutoff is centred at 570 eV, or 510 eV in HSE06. The film is a bulk cell with no surfaces, whose plane is held at this strain from the same composition's stress-free polar phase (positive is tensile). It can stretch and shear out of that plane. The polar phase's long axis is a, its polar and spacer layers alternate along b, and its polar axis is c. Space groups are those of the pure oxides. Each phase was tested for a plateau by relaxing its atoms further, towards 0.001 eV/Å, and then its cell if they moved, and any fall of over 0.5 meV per formula unit was kept. The cations are in one fixed quasi-random arrangement. Coordinations are Hoppe's effective ones, with their weighted bond lengths. PET-MAD tried each compensating vacancy or guest anion on each site in turn, separately in each stress-free phase. The search for the tetragonal phase leans against forms in which Hf and Zr lose their eighth bond, and of two searches for a sevenfold phase, one that keeps it whole is preferred to one that half collapses. Each rival phase is clamped to the same plane, in the lowest of the orientations that fit it best. The polar phase has the film's named orientation, and is listed again in its own lowest one, which is the fair match for its rivals. Lattices are in the first one's axes. The orientations that are tried follow the pure phase's shape and symmetry, so with dopants or vacancies an untried one can lie lower. The other methods keep the main one's orientations, which needn't be their lowest, as the functionals differ in how far they favour a denser one. A phase that wasn't found may last in an orientation that fits less well. Two cells' levels are lined up by the mean electrostatic potential at their O atoms. There is no vibrational, surface or interface energy.", "known_errors": ["The checks against measurements give mean differences, for r²SCAN+rVV10 unless another method is named. Our marks were set beforehand. A value's is in brackets, and changes between compositions or stresses have to be within 50% of their size, with 80% going the right way.", "The polar phase's lattice constants, against measured ones of HfO2 with Ce, Y or Zr and of ZrO2: 0.6% off on 16 values (mark 1%). This met our marks.", "The HSE06 gap, against a film of Hf0.5Zr0.5O2: 6% too high on 1 value (mark 10%). This met our marks.", "The tetragonal phase's energy over the monoclinic's at 0 K, against the heats of that change in hot HfO2 and ZrO2: 28% too high on 2 values (mark 30%); the change is 98% off. This missed our marks.", "Whether the dopants with which one lab found a high remanent polarisation (Y, La, Sr, Ba, Nd, Sm and Er) favour polar over monoclinic HfO2, at 6.25%, more than those with a low one (Al, Ga, In, Mg, Co and Ni): 42 of 42 pairs go the right way. This met our marks. The order within either group wasn't tested.", "Which way HfO2's phases move with more Y, Sr, Ba, Mg or Ce, against experiment: 5 of 6 go the right way. This met our marks. The wrong one is Mg's.", "Other dopants weren't checked, nor the effects of vacancies or strain.", "VASP's r²SCAN+rVV10 differs by 6% on 23 energies (of 36 meV per formula unit on average).", "In undoped crystals, on 33 energies (of 47 meV per formula unit on average), the differences from the RPA are 6% for r²SCAN+rVV10, 33% for r²SCAN, 13% for PBEsol, 35% for LDA and 50% for HSE06.", "A doped cell's stress-free phases are searched twice, the second time harder. So a lower form may remain.", "Another quasi-random arrangement of the dopants changed 84 energies between phases by 24% on average, and 28 meV per formula unit at most."], "doubts": ["Some of these results are doubtful; see the notes after them."], "energy_over_the_polar_phase_meV_per_formula_unit": {"antipolar orthorhombic (Pbca)": {"r²SCAN+rVV10": -30.6, "r²SCAN": -27.1, "PBEsol": -26.1, "LDA": -27.9, "HSE06": -25.2, "methods_agree_on_the_sign": "yes"}, "tetragonal (P4₂/nmc)": {"r²SCAN+rVV10": -9.0, "methods_agree_on_the_sign": "yes"}, "best-oriented polar": {"r²SCAN+rVV10": -0.1, "r²SCAN": -0.2, "PBEsol": -0.2, "LDA": -0.2, "HSE06": -0.3, "methods_agree_on_the_sign": "too close to tell"}}, "lowest_of_these": {"r²SCAN+rVV10": "antipolar", "r²SCAN": "antipolar", "PBEsol": "antipolar", "LDA": "antipolar", "HSE06": "tetragonal or antipolar (within 2 meV)", "note": "In r²SCAN+rVV10 a cell that isn't counted as its phase lies lower still: the monoclinic start's end."}, "changes": {"from": "Hf0.5Zr0.5O2 with Sr on 3.12% of the cation sites and compensating vacancies on 1.56% of the O sites, as a (111) film at 0% biaxial strain", "the antipolar orthorhombic (Pbca) phase's energy over that of the polar phase in the film's named orientation, in meV per formula unit": {"r²SCAN+rVV10": -15.3, "r²SCAN": -14.5, "PBEsol": -13.7, "LDA": -14.2, "HSE06": -14.2, "methods_agree_on_the_sign": "yes"}, "the tetragonal (P4₂/nmc) phase's energy over that of the polar phase in the film's named orientation, in meV per formula unit": {"r²SCAN+rVV10": -48.0, "r²SCAN": -53.2, "PBEsol": -54.4, "LDA": -41.8, "HSE06": -65.6, "methods_agree_on_the_sign": "yes", "note": "The other case's record lists a doubt on this."}, "the best-oriented polar phase's energy over that of the polar phase in the film's named orientation, in meV per formula unit": {"r²SCAN+rVV10": -0.1, "r²SCAN": -0.2, "PBEsol": -0.2, "LDA": -0.2, "HSE06": -0.3, "methods_agree_on_the_sign": "too close to tell"}, "the polar phase's gap, in eV": {"r²SCAN+rVV10": 0.06, "r²SCAN": 0.05, "PBEsol": 0.03, "LDA": 0.04, "HSE06": 0.07, "methods_agree_on_the_sign": "too close to tell"}, "the polar phase's last filled and first empty levels, in eV": {"HSE06": [0.02, 0.09]}}, "phases": {"polar orthorhombic (Pca2₁)": {"search": "PET-MAD relaxed 17 starts, of which 17 kept this phase, and r²SCAN+rVV10 refined 1.", "r²SCAN+rVV10": {"a_b_c_A": [5.194, 4.995, 5.036], "angles_deg": [87.7, 87.9, 87.9], "volume_per_cation_site_A3": 32.59, "by_element": {"Sr": {"coordination": 6.3, "bond_A": 2.417, "bader_charge_e": 1.58}, "Hf": {"coordination": 6.6, "bond_A": 2.106, "bader_charge_e": 2.71}, "Zr": {"coordination": 6.7, "bond_A": 2.122, "bader_charge_e": 2.68}, "O": {"coordination": 3.3, "bond_A": 2.115, "bader_charge_e": -1.35}}, "mean_anion_shifts_from_fluorite_A": {"tetragonal_along_a": 0.343, "polar_along_c": 0.299, "antipolar_along_c": 0.295}, "mean_stress_in_the_plane_GPa": -12.8, "rms_shift_from_the_pure_phase_A": 0.13}, "r²SCAN": {"a_b_c_A": [5.208, 5.009, 5.056], "angles_deg": [87.6, 87.9, 87.9]}, "PBEsol": {"a_b_c_A": [5.185, 4.992, 5.033], "angles_deg": [87.6, 87.8, 87.8]}, "LDA": {"a_b_c_A": [5.141, 4.954, 4.988], "angles_deg": [87.7, 87.9, 87.8]}, "gap_eV": {"r²SCAN+rVV10": 4.11, "r²SCAN": 4.14, "PBEsol": 3.62, "LDA": 3.6, "HSE06": 5.23}, "lowest_sites_found": [{"what": "anion vacancy", "bonded_sites": ["Hf", "Sr", "Zr"], "nearest_dopant_A": 2.1}]}, "monoclinic (P2₁/c)": {"search": "PET-MAD relaxed 2 starts, of which 0 kept this phase, and r²SCAN+rVV10 refined 1.", "not_found": "In r²SCAN+rVV10 it relaxed to a structure nearer to the tetragonal phase. It ended 0.35 Å rms from the pure tetragonal phase, with 1 atom over 0.7 Å from its sites, and 42% of the way to the monoclinic phase. That end lies at -42.4 meV per formula unit from the polar phase."}, "antipolar orthorhombic (Pbca)": {"search": "PET-MAD relaxed 19 starts, of which 19 kept this phase, and r²SCAN+rVV10 refined 2.", "r²SCAN+rVV10": {"a_b_c_A": [5.192, 4.974, 5.045], "angles_deg": [87.8, 87.8, 88.1], "volume_per_cation_site_A3": 32.51, "by_element": {"Sr": {"coordination": 6.0, "bond_A": 2.437, "bader_charge_e": 1.59}, "Hf": {"coordination": 6.7, "bond_A": 2.107, "bader_charge_e": 2.72}, "Zr": {"coordination": 6.7, "bond_A": 2.127, "bader_charge_e": 2.68}, "O": {"coordination": 3.4, "bond_A": 2.118, "bader_charge_e": -1.35}}, "mean_stress_in_the_plane_GPa": -11.5}, "r²SCAN": {"a_b_c_A": [5.205, 4.987, 5.061], "angles_deg": [87.8, 87.8, 88.1]}, "PBEsol": {"a_b_c_A": [5.185, 4.969, 5.04], "angles_deg": [87.8, 87.8, 88.1]}, "LDA": {"a_b_c_A": [5.143, 4.93, 4.998], "angles_deg": [87.8, 87.7, 88.1]}, "gap_eV": {"r²SCAN+rVV10": 4.51, "r²SCAN": 4.51, "PBEsol": 3.96, "LDA": 3.96, "HSE06": 5.63}, "last_filled_and_first_empty_levels'_shifts_from_the_polar_phase_eV": {"HSE06": [-0.11, 0.3]}, "lowest_sites_found": [{"what": "anion vacancy", "bonded_sites": ["Hf", "Hf", "Sr"], "nearest_dopant_A": 2.0}]}, "tetragonal (P4₂/nmc)": {"search": "PET-MAD relaxed 19 starts, of which 17 kept this phase, and r²SCAN+rVV10 refined 2.", "r²SCAN+rVV10": {"a_b_c_A": [5.249, 5.108, 5.117], "angles_deg": [85.6, 86.4, 86.1], "volume_per_cation_site_A3": 34.07, "by_element": {"Sr": {"coordination": 6.9, "bond_A": 2.447, "bader_charge_e": 1.59}, "Hf": {"coordination": 6.4, "bond_A": 2.119, "bader_charge_e": 2.72}, "Zr": {"coordination": 6.3, "bond_A": 2.128, "bader_charge_e": 2.68}, "O": {"coordination": 3.2, "bond_A": 2.127, "bader_charge_e": -1.35}}, "mean_stress_in_the_plane_GPa": -1.7, "rms_shift_from_the_pure_phase_A": 0.33, "share_of_Hf_and_Zr_with_eight_bonds_of_those_that_vacancies_allow": 0.15}, "r²SCAN": {"a_b_c_A": [5.278, 5.124, 5.134], "angles_deg": [85.6, 86.3, 85.9]}, "PBEsol": {"a_b_c_A": [5.249, 5.113, 5.122], "angles_deg": [85.4, 86.2, 85.9]}, "LDA": {"a_b_c_A": [5.168, 5.065, 5.072], "angles_deg": [85.6, 86.7, 86.4]}, "gap_eV": {"r²SCAN+rVV10": 4.28, "r²SCAN": 4.28, "PBEsol": 3.73, "LDA": 3.69, "HSE06": 5.41}, "last_filled_and_first_empty_levels'_shifts_from_the_polar_phase_eV": {"HSE06": [0.0, 0.18]}, "lowest_sites_found": [{"what": "anion vacancy", "bonded_sites": ["Hf", "Hf", "Zr"], "nearest_dopant_A": 4.3}]}, "best-oriented polar": {"search": "PET-MAD relaxed 21 starts, of which 19 kept this phase, and r²SCAN+rVV10 refined 2.", "r²SCAN+rVV10": {"a_b_c_A": [5.194, 5.025, 5.007], "angles_deg": [87.7, 88.2, 87.6], "volume_per_cation_site_A3": 32.61, "by_element": {"Sr": {"coordination": 6.3, "bond_A": 2.417, "bader_charge_e": 1.58}, "Hf": {"coordination": 6.6, "bond_A": 2.106, "bader_charge_e": 2.72}, "Zr": {"coordination": 6.7, "bond_A": 2.122, "bader_charge_e": 2.68}, "O": {"coordination": 3.3, "bond_A": 2.116, "bader_charge_e": -1.35}}, "mean_stress_in_the_plane_GPa": -12.7}, "r²SCAN": {"a_b_c_A": [5.209, 5.045, 5.022], "angles_deg": [87.6, 88.2, 87.5]}, "PBEsol": {"a_b_c_A": [5.186, 5.023, 5.004], "angles_deg": [87.6, 88.1, 87.5]}, "LDA": {"a_b_c_A": [5.142, 4.979, 4.965], "angles_deg": [87.7, 88.1, 87.6]}, "gap_eV": {"r²SCAN+rVV10": 4.08, "r²SCAN": 4.11, "PBEsol": 3.6, "LDA": 3.58, "HSE06": 5.2}, "last_filled_and_first_empty_levels'_shifts_from_the_polar_phase_eV": {"HSE06": [0.0, -0.03]}}, "non-polar orthorhombic (Pbcn)": {"not_found": "It wasn't found without stress, so it wasn't tried as a film."}}, "r²SCAN+rVV10_structure_of_the_polar_phase": {"cell_A": [[10.383, 0.198, 0.199], [0.176, 9.987, 0.199], [0.176, 0.198, 10.068]], "fractional_positions": {"Sr": "0.9996 0.9819 0.0002", "Hf": "0.0183 0.0092 0.4992; 0.9858 0.2423 0.7482; 0.0169 0.5038 0.4987; 0.9859 0.7441 0.2590; 0.2675 0.2401 0.4992; 0.2724 0.7424 0.5015; 0.4828 0.2425 0.2474; 0.4838 0.2418 0.7473; 0.5103 0.5031 0.0022; 0.5151 0.5054 0.5025; 0.4823 0.7422 0.2515; 0.7374 0.0171 0.7470; 0.7681 0.2431 0.9991; 0.7703 0.2401 0.4979; 0.7474 0.7361 0.0109", "Zr": "0.9870 0.2419 0.2447; 0.0117 0.5152 0.0017; 0.9864 0.7368 0.7282; 0.2349 0.0133 0.2540; 0.2351 0.0146 0.7529; 0.2629 0.2388 0.9968; 0.2347 0.5131 0.2496; 0.2363 0.5104 0.7527; 0.2705 0.7442 0.0002; 0.5189 0.0095 0.9996; 0.5182 0.0103 0.4993; 0.4857 0.7437 0.7493; 0.7388 0.0157 0.2456; 0.7356 0.5084 0.2552; 0.7361 0.5076 0.7541; 0.7632 0.7414 0.5039", "O": "0.1339 0.1496 0.1278; 0.1211 0.1531 0.3779; 0.1290 0.1467 0.6213; 0.1270 0.1644 0.8686; 0.0654 0.4214 0.1852; 0.1860 0.4124 0.4321; 0.0672 0.4163 0.6834; 0.1851 0.4226 0.9383; 0.1264 0.6593 0.1253; 0.1211 0.6483 0.3780; 0.1346 0.6449 0.6202; 0.1108 0.6616 0.8748; 0.0668 0.9185 0.2289; 0.1936 0.9198 0.4517; 0.0581 0.9190 0.7032; 0.2033 0.9152 0.9328; 0.3852 0.1061 0.1248; 0.3712 0.1071 0.3752; 0.3836 0.1085 0.6255; 0.3730 0.1048 0.8735; 0.3161 0.3413 0.1818; 0.4371 0.3397 0.4335; 0.3152 0.3414 0.6797; 0.4343 0.3407 0.9289; 0.3825 0.6063 0.1286; 0.3698 0.6054 0.3770; 0.3844 0.6069 0.6273; 0.3673 0.6066 0.8762; 0.3178 0.8405 0.1855; 0.4404 0.8409 0.4326; 0.3159 0.8390 0.6833; 0.4496 0.8367 0.9377; 0.6289 0.1488 0.1215; 0.6222 0.1506 0.3722; 0.6313 0.1501 0.6214; 0.6177 0.1486 0.8732; 0.5667 0.4118 0.1854; 0.6846 0.4121 0.4354; 0.5675 0.4145 0.6878; 0.6834 0.4158 0.9359; 0.6243 0.6416 0.1306; 0.6166 0.6486 0.3798; 0.6319 0.6446 0.6292; 0.6151 0.6455 0.8808; 0.5784 0.9059 0.1794; 0.6901 0.9137 0.4279; 0.5694 0.9162 0.6849; 0.7081 0.9169 0.9318; 0.8750 0.1201 0.1299; 0.8729 0.1033 0.3756; 0.8837 0.1061 0.6229; 0.8606 0.1208 0.8655; 0.8189 0.3483 0.1748; 0.9348 0.3424 0.4286; 0.8155 0.3409 0.6747; 0.9301 0.3565 0.9216; 0.8761 0.6121 0.1280; 0.8678 0.6087 0.3770; 0.8816 0.5999 0.6260; 0.8678 0.6389 0.8785; 0.8336 0.8507 0.1590; 0.9413 0.8317 0.4527; 0.8141 0.8404 0.6857"}}, "notes_on_the_results": {"doubts": ["The cell that is listed as tetragonal is so only on average. It has distorted with the cell's own period, and only 15% of the Hf and Zr that could have eight bonds keep them. An undistorted tetragonal phase would lie higher."]}, "run_times": ["one phase's search with PET-MAD, and its r²SCAN+rVV10 relaxations in our DFT code, 5 runs (95 atoms): 459 to 1,059 s each on 4 vCPUs (AMD EPYC).", "one phase's search with PET-MAD, and its r²SCAN+rVV10 relaxations in our DFT code, 5 runs (95 atoms): 551 to 1,806 s each on 8 vCPUs (AMD EPYC).", "tighter r²SCAN+rVV10 relaxations of the phases in our DFT code, 5 runs (95 atoms): 55 to 87 s each on 8 vCPUs (AMD EPYC 9755, Intel Xeon).", "one phase's r²SCAN+rVV10 relaxations in our DFT code as a clamped film, with starts and steps from PET-MAD, 5 runs (95 atoms): 171 to 340 s each on 8 vCPUs (AMD EPYC, AMD EPYC 9755, Intel Xeon).", "r²SCAN+rVV10 single points in our DFT code, with a search for lower electronic states and Bader charges (95 atoms): 2,173 s on 8 vCPUs (AMD EPYC 9755).", "the phases, bands and saddle relaxed again in r²SCAN, in our DFT code, with steps from PET-MAD (95 atoms): 963 s on 8 vCPUs (AMD EPYC 9755).", "tighter r²SCAN relaxations of the phases in our DFT code (95 atoms): 243 s on 8 vCPUs (AMD EPYC 9755).", "r²SCAN single points in our DFT code, with a search for lower electronic states (95 atoms): 547 s on 8 vCPUs (AMD EPYC 9755).", "the phases, bands and saddle relaxed again in PBEsol, in our DFT code, with steps from PET-MAD (95 atoms): 932 s on 8 vCPUs (AMD EPYC 9755).", "tighter PBEsol relaxations of the phases in our DFT code (95 atoms): 215 s on 8 vCPUs (AMD EPYC 9755).", "PBEsol single points in our DFT code, with a search for lower electronic states (95 atoms): 154 s on 8 vCPUs (AMD EPYC 9755).", "the phases, bands and saddle relaxed again in LDA, in our DFT code, with steps from PET-MAD (95 atoms): 836 s on 8 vCPUs (AMD EPYC 9755).", "tighter LDA relaxations of the phases in our DFT code (95 atoms): 143 s on 8 vCPUs (AMD EPYC 9755).", "LDA single points in our DFT code, with a search for lower electronic states (95 atoms): 139 s on 8 vCPUs (AMD EPYC 9755).", "HSE06 single points in our DFT code, with a search for lower electronic states, 2 runs (95 atoms): 14 to 59 s each on one H100."]}